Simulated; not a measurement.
{"material": "amorphous SiO₂/largely crystalline HfO₂ with an oxide layer of 50% B and 50% Ca, at 10.9×10¹⁴ cations/cm²", "family": "thinner and thicker dipole layers between amorphous silica and largely crystalline hafnia", "design": {"dopant": "B", "codopant": "Ca", "share": 50, "cations": 12}, "added_cations_1e14_per_cm2": {"B": 5.44, "Ca": 5.44}, "method": "Learned potentials made this structure. NEP89 quenched the two films, and PET-MAD relaxed them, and then, with every mass set to 25 u, melted the middle of the stack at 5000 K, held it at 3200 K for 4.5 ps, cooled it to 1400 K in 9 ps and then to 100 K, and relaxed it. r²SCAN at 500 eV (PAW, Γ point, dipole correction) then relaxed it for up to 12 steps, towards 0.12 eV/Å. Atoms tagged 0 stayed where the potentials put them, and those tagged 2 moved as one body. The undoped stacks' and crystalline oxides' values were calculated beforehand in the DFT code, with the same PAW files. A threshold shift is the vacuum step of a blank, which is the same stack with a layer of HfO₂, less this stack's. The blank's layer has as many cations as this one. What HSE06 adds to the blank is taken from a blank with eight. No cell was tested for whether bonds still join the silica to the hafnia.", "check_against_measurements": "At this dose the method failed its check. With La, Al and Y, mean shifts from the blank were 0.37 V off, where predicting no shift gives 0.29, though the three came out in the measured order. From the stack with no layer, which wasn't the check's zero, they were 0.20 V off. The measured values were interpolated or scaled from other doses, and the other elements and quantities are unchecked at this one. No measured shift was compared for B. No measured shift was compared for Ca.", "limits": "There is no silicon channel, gate metal or fixed charge, and the layer was put at the interface by hand. The potentials have no explicit long-range electrostatics. PET-MAD's energies favour large dipoles more than r²SCAN's do, so it probably exaggerates differences between layers. The slab's free faces can set its gap. The melt's height is fixed by an assumed volume for each oxide, which the added thickness mostly repeats.", "note": "This is one small glass. Its step scatters from glass to glass by 0.6 to 1.2 V, depending on the layer, so only the mean of many is a prediction. A state's shares are as the DFT code divides it among the atoms, and another division would give other shares.", "zero_of_the_shifts": "The blank only adds HfO₂ to HfO₂, which should shift nothing, yet its vacuum step lies 0.41 ± 0.05 V from that of the stack with no layer, for an unknown cause. So the zero of these shifts is unsure by about that much, and those from the blank were mostly more negative than the measured ones.", "threshold_shift_of_all_cells_V": {"mean": -0.853, "standard_error": 0.074, "cells": 128, "mean_from_the_stack_with_no_layer": -0.443}, "r2SCAN": {"vacuum_step_hafnia_less_silica_eV": -0.456, "slab_gap_eV": 4.365, "highest_filled_state_shares": {"Si": 0.0, "O": 0.94, "Hf": 0.03, "Ca": 0.02, "B": 0.01}, "lowest_empty_state_shares": {"Si": 0.0, "O": 0.41, "Hf": 0.59, "Ca": 0.0, "B": 0.0}, "threshold_shift_V": -0.249, "largest_force_left_eV_per_angstrom": 0.117, "dopants": {"B": {"effective_coordination_number": 2.62, "oxygen_bond_angstrom": 1.336, "share_of_its_oxygens_on_Si": 0.07, "share_of_its_oxygens_on_Hf": 0.4}, "Ca": {"effective_coordination_number": 4.76, "oxygen_bond_angstrom": 2.327, "share_of_its_oxygens_on_Si": 0.25, "share_of_its_oxygens_on_Hf": 0.5}}, "Si_O_Si_bridges": 46, "oxygens_on_one_Si": 4, "O_O_bonds": 0}, "structure_from_the_learned_potentials": {"cell_angstrom": [10.5, 10.5, 30.0], "elements": "Si Si O O Si O Si O O O O O Si O O O Si O O O O Si O O Si O O O O O Si O O O O O O Si O O Si O O O Si O O O O O O Si O Si O O O Si O Si Si O Si Si Si Si Si O Si O Si O O O O Hf O Hf O O Hf O O Hf Hf Hf O Hf Hf O Hf O O O O O O O O Hf Hf O O O Hf Hf O Hf O O O O O Hf O O Hf Hf O O O Hf O O O O O Hf O O O Hf Hf O O O O Hf Hf Hf O O O O O O O O O Ca Ca Ca B Ca O B O O B Ca O O O Ca O B O O O B B", "tags": "111011001010100101001111001110011000111011100111001000000111101000000110222122221111121121111222212122212212221121122211112111211122212211212121111111111111111111111111111", "positions_angstrom": [[8.87, 8.545, 11.524], [10.24, 4.74, 11.569], [9.278, 7.622, 10.261], [8.092, 8.083, 7.938], [0.217, 2.884, 9.247], [8.189, 7.866, 12.843], [3.524, 4.917, 7.964], [3.116, 3.634, 7.02], [1.922, 9.51, 10.556], [4.098, 6.416, 5.472], [4.317, 3.137, 11.634], [0.769, 2.7, 6.043], [1.26, 9.721, 12.052], [2.774, 8.664, 6.442], [2.64, 6.227, 7.605], [7.747, 1.546, 9.81], [5.498, 5.743, 6.104], [0.279, 4.29, 10.057], [1.29, 6.825, 5.516], [4.812, 10.078, 6.036], [4.402, 8.423, 10.468], [4.577, 4.522, 10.758], [0.511, 5.931, 12.216], [3.902, 0.457, 11.057], [6.309, 0.128, 6.23], [5.06, 5.32, 7.611], [5.52, 7.883, 12.872], [4.35, 5.934, 11.536], [3.537, 4.52, 9.526], [6.863, 2.955, 7.674], [2.055, 2.389, 6.999], [5.191, 1.979, 9.461], [2.743, 10.191, 16.674], [10.346, 6.828, 7.857], [1.585, 2.335, 8.557], [8.13, 5.674, 8.952], [1.019, 0.835, 12.492], [7.693, 0.807, 11.245], [6.245, 1.342, 11.853], [6.619, 6.899, 6.048], [10.329, 1.824, 11.955], [10.371, 1.736, 10.335], [6.638, 6.877, 10.741], [3.594, 10.123, 8.471], [2.75, 7.057, 6.211], [8.569, 4.953, 11.427], [6.172, 4.402, 10.39], [7.813, 9.714, 11.059], [6.418, 1.572, 5.471], [9.166, 7.465, 5.616], [8.796, 1.322, 12.315], [3.431, 10.082, 6.865], [10.021, 4.987, 6.106], [7.791, 7.989, 6.331], [2.642, 0.963, 6.501], [6.151, 4.342, 5.497], [6.517, 0.387, 7.815], [5.205, 7.329, 11.381], [10.236, 9.197, 12.026], [3.459, 9.714, 10.064], [4.873, 1.726, 11.019], [9.66, 3.036, 8.026], [7.415, 5.457, 10.397], [9.029, 7.041, 8.778], [10.364, 6.546, 6.246], [6.956, 3.012, 6.04], [6.589, 1.735, 8.701], [8.534, 3.008, 5.644], [9.867, 3.431, 6.451], [10.435, 3.342, 12.459], [6.864, 8.205, 13.745], [7.341, 9.453, 5.778], [5.978, 7.394, 24.523], [8.37, 9.143, 22.516], [3.17, 0.393, 24.47], [1.089, 2.06, 20.683], [5.649, 2.144, 22.712], [9.787, 0.39, 23.001], [5.977, 0.394, 24.523], [3.121, 9.145, 22.513], [8.965, 7.557, 18.936], [7.447, 6.626, 17.81], [10.191, 3.951, 20.904], [8.971, 0.446, 19.18], [9.077, 3.713, 19.08], [7.122, 9.143, 24.1], [2.121, 7.412, 20.59], [6.264, 2.108, 20.423], [4.536, 7.394, 22.996], [4.866, 7.409, 20.917], [1.112, 9.161, 20.43], [7.452, 0.303, 20.58], [6.065, 9.89, 16.252], [5.649, 5.643, 22.711], [3.12, 2.145, 22.514], [0.728, 0.39, 24.526], [3.12, 5.647, 22.514], [5.153, 8.934, 18.884], [8.418, 3.895, 24.475], [6.293, 5.721, 20.632], [1.874, 5.641, 24.101], [5.978, 3.895, 24.525], [0.398, 9.142, 22.713], [10.171, 0.385, 20.96], [7.123, 5.643, 24.101], [1.873, 2.141, 24.101], [7.762, 2.117, 19.042], [7.122, 2.143, 24.101], [0.728, 3.892, 24.529], [3.169, 3.894, 24.469], [5.039, 0.818, 14.588], [7.412, 7.403, 20.372], [8.37, 2.145, 22.517], [3.678, 7.258, 19.102], [1.4, 8.27, 16.289], [3.17, 7.394, 24.472], [9.786, 7.391, 23.001], [4.537, 3.895, 22.997], [9.577, 7.877, 16.85], [4.966, 3.877, 20.962], [5.001, 0.392, 20.872], [0.973, 5.672, 20.347], [0.398, 5.642, 22.714], [2.189, 3.73, 20.445], [7.458, 4.207, 20.212], [2.442, 5.622, 18.858], [0.397, 2.142, 22.716], [3.764, 3.978, 19.229], [7.735, 9.263, 18.454], [10.134, 7.364, 20.802], [0.73, 7.391, 24.526], [1.875, 9.14, 24.1], [9.786, 3.891, 23.002], [4.374, 7.269, 17.156], [8.419, 7.394, 24.476], [8.419, 0.392, 24.474], [2.692, 2.92, 17.7], [6.292, 9.186, 20.511], [4.537, 0.395, 22.998], [6.125, 8.036, 17.195], [5.648, 9.144, 22.71], [10.399, 2.144, 19.113], [8.37, 5.646, 22.516], [3.67, 5.638, 14.467], [8.918, 3.479, 16.993], [1.957, 2.329, 15.372], [9.221, 1.025, 17.174], [0.197, 6.427, 15.397], [6.983, 7.502, 15.194], [6.548, 2.452, 13.997], [8.563, 5.754, 16.016], [3.828, 0.351, 18.634], [2.285, 2.65, 16.53], [8.478, 9.887, 15.976], [5.913, 4.514, 14.678], [0.245, 7.485, 16.224], [2.129, 9.071, 13.21], [4.958, 2.322, 18.938], [2.132, 9.095, 17.14], [2.783, 0.362, 14.553], [5.029, 5.577, 19.084], [8.108, 1.887, 15.339], [2.127, 0.439, 20.181], [1.788, 6.76, 13.826], [2.306, 8.764, 18.5], [5.89, 10.372, 14.992], [9.987, 5.637, 18.861], [10.228, 9.244, 19.014], [6.854, 9.832, 14.044], [8.744, 2.169, 16.5], [4.79, 5.112, 14.603]]}, "structure_after_r2SCAN": {"cell_angstrom": [10.5, 10.5, 30.0], "elements": "Si Si O O Si O Si O O O O O Si O O O Si O O O O Si O O Si O O O O O Si O O O O O O Si O O Si O O O Si O O O O O O Si O Si O O O Si O Si Si O Si Si Si Si Si O Si O Si O O O O Hf O Hf O O Hf O O Hf Hf Hf O Hf Hf O Hf O O O O O O O O Hf Hf O O O Hf Hf O Hf O O O O O Hf O O Hf Hf O O O Hf O O O O O Hf O O O Hf Hf O O O O Hf Hf Hf O O O O O O O O O Ca Ca Ca B Ca O B O O B Ca O O O Ca O B O O O B B", "tags": "111011001010100101001111001110011000111011100111001000000111101000000110222122221111121121111222212122212212221121122211112111211122212211212121111111111111111111111111111", "positions_angstrom": [[8.818, 8.554, 11.507], [10.202, 4.742, 11.567], [9.255, 7.616, 10.262], [8.092, 8.083, 7.938], [0.216, 2.888, 9.248], [8.079, 7.912, 12.811], [3.524, 4.917, 7.964], [3.116, 3.634, 7.02], [1.861, 9.518, 10.504], [4.098, 6.416, 5.472], [4.309, 3.105, 11.624], [0.769, 2.7, 6.043], [1.214, 9.709, 12.012], [2.774, 8.664, 6.442], [2.64, 6.227, 7.605], [7.755, 1.571, 9.796], [5.498, 5.743, 6.104], [0.253, 4.294, 10.054], [1.29, 6.825, 5.516], [4.812, 10.078, 6.036], [4.317, 8.36, 10.382], [4.564, 4.488, 10.744], [0.448, 5.946, 12.211], [3.889, 0.411, 11.04], [6.309, 0.128, 6.23], [5.06, 5.32, 7.611], [5.411, 7.922, 12.776], [4.324, 5.893, 11.519], [3.523, 4.49, 9.512], [6.863, 2.955, 7.674], [2.055, 2.389, 6.999], [5.173, 1.955, 9.441], [2.3, 10.477, 16.546], [10.346, 6.828, 7.857], [1.585, 2.335, 8.557], [8.13, 5.674, 8.952], [0.995, 0.826, 12.466], [7.684, 0.808, 11.225], [6.237, 1.345, 11.803], [6.619, 6.899, 6.048], [10.309, 1.821, 11.931], [10.379, 1.727, 10.314], [6.582, 6.868, 10.687], [3.594, 10.123, 8.471], [2.75, 7.057, 6.211], [8.525, 4.95, 11.425], [6.156, 4.38, 10.369], [7.791, 9.721, 10.984], [6.418, 1.572, 5.471], [9.166, 7.465, 5.616], [8.801, 1.283, 12.282], [3.431, 10.082, 6.865], [10.021, 4.987, 6.106], [7.791, 7.989, 6.331], [2.642, 0.963, 6.501], [6.151, 4.342, 5.497], [6.517, 0.387, 7.815], [5.138, 7.303, 11.314], [10.188, 9.193, 12.017], [3.412, 9.688, 10.046], [4.852, 1.683, 10.998], [9.66, 3.036, 8.026], [7.387, 5.455, 10.382], [9.029, 7.041, 8.778], [10.364, 6.546, 6.246], [6.956, 3.012, 6.04], [6.589, 1.735, 8.701], [8.534, 3.008, 5.644], [9.867, 3.431, 6.451], [10.397, 3.337, 12.436], [6.727, 8.303, 13.655], [7.341, 9.453, 5.778], [5.449, 7.625, 24.378], [7.842, 9.374, 22.37], [2.642, 0.624, 24.325], [0.596, 2.292, 20.557], [5.12, 2.375, 22.567], [9.258, 0.621, 22.856], [5.449, 0.625, 24.378], [2.592, 9.376, 22.368], [8.536, 7.769, 18.792], [7.039, 6.802, 17.693], [9.726, 4.17, 20.767], [8.514, 0.662, 19.005], [8.616, 3.936, 18.947], [6.593, 9.374, 23.955], [1.642, 7.656, 20.441], [5.788, 2.337, 20.27], [4.007, 7.625, 22.851], [4.372, 7.632, 20.779], [0.635, 9.395, 20.33], [6.963, 0.479, 20.354], [5.705, 10.039, 15.988], [5.12, 5.874, 22.566], [2.591, 2.376, 22.369], [0.2, 0.621, 24.381], [2.591, 5.878, 22.369], [4.78, 9.179, 18.761], [7.89, 4.126, 24.33], [5.828, 5.952, 20.501], [1.345, 5.872, 23.956], [5.449, 4.126, 24.38], [-0.13, 9.373, 22.568], [9.669, 0.623, 20.821], [6.594, 5.874, 23.956], [1.344, 2.372, 23.956], [7.3, 2.348, 18.907], [6.594, 2.374, 23.956], [0.199, 4.123, 24.384], [2.64, 4.124, 24.324], [4.846, 0.946, 14.249], [6.929, 7.659, 20.206], [7.841, 2.376, 22.372], [3.242, 7.502, 18.932], [1.036, 8.499, 16.13], [2.641, 7.625, 24.327], [9.257, 7.622, 22.856], [4.008, 4.126, 22.852], [9.258, 8.006, 16.744], [4.487, 4.113, 20.805], [4.51, 0.624, 20.75], [0.527, 5.903, 20.201], [-0.131, 5.872, 22.569], [1.72, 3.921, 20.201], [6.985, 4.436, 20.073], [2.003, 5.887, 18.73], [-0.131, 2.373, 22.571], [3.323, 4.234, 19.036], [7.392, 9.462, 18.108], [9.65, 7.582, 20.666], [0.201, 7.622, 24.381], [1.346, 9.371, 23.955], [9.257, 4.122, 22.857], [3.972, 7.556, 17.012], [7.89, 7.625, 24.33], [7.89, 0.623, 24.328], [2.458, 3.456, 17.268], [5.782, 9.4, 20.476], [4.009, 0.626, 22.853], [5.766, 8.266, 17.073], [5.119, 9.375, 22.565], [9.932, 2.365, 18.968], [7.841, 5.876, 22.371], [3.503, 5.739, 14.486], [8.486, 3.694, 16.861], [2.081, 2.638, 14.924], [8.78, 1.255, 17.025], [-0.089, 6.576, 15.302], [6.758, 7.671, 15.125], [6.223, 2.698, 13.834], [8.235, 5.918, 15.923], [3.368, 0.541, 18.555], [2.242, 3.075, 16.082], [8.184, 10.013, 15.895], [5.855, 4.848, 14.452], [-0.078, 7.648, 16.105], [2.095, 9.069, 13.157], [4.482, 2.531, 18.794], [1.727, 9.35, 16.993], [2.625, 0.48, 14.425], [4.595, 5.82, 18.925], [7.776, 2.135, 15.136], [1.638, 0.67, 20.056], [1.618, 6.852, 13.87], [1.891, 9.016, 18.347], [5.669, 10.502, 14.718], [9.563, 5.849, 18.716], [9.793, 9.473, 18.886], [6.698, 9.938, 13.86], [8.344, 2.396, 16.336], [4.682, 5.346, 14.493]]}, "run_times": ["melt and quench of 2 cells with the learned potential PET-MAD, 64 runs (171 atoms): 2,069 to 6,524 s each on 4 vCPUs (AMD EPYC, Intel Xeon).", "r²SCAN relaxation, 128 runs (171 atoms): 123 to 849 s each on 16 vCPUs (AMD EPYC, Intel Xeon).", "HSE06 single point, 4 runs (171 atoms): 473 to 707 s each on 16 vCPUs (AMD EPYC)."]}